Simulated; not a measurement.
{"material": "amorphous SiO₂/largely crystalline HfO₂ with an oxide layer of 75% Ga and 25% Te", "family": "dipole layers between amorphous silica and largely crystalline hafnia", "design": {"dopant": "Te", "codopant": "Ga", "share": 75}, "added_cations_1e14_per_cm2": {"Ga": 5.44, "Te": 1.81}, "method": "Learned potentials made this structure. NEP89 quenched the two films, and PET-MAD relaxed them, and then, with every mass set to 25 u, melted the middle of the stack at 5000 K, held it at 3200 K for 4.5 ps, cooled it to 1400 K in 9 ps and then to 100 K, and relaxed it. r²SCAN at 500 eV (PAW, Γ point, dipole correction) then relaxed it for up to 12 steps, towards 0.12 eV/Å. Atoms tagged 0 stayed where the potentials put them, and those tagged 2 moved as one body. The undoped stacks' and crystalline oxides' values were calculated beforehand in the DFT code, with the same PAW files. A threshold shift is the vacuum step of a blank, which is the same stack with a layer of HfO₂, less this stack's.", "check_against_measurements": "This method missed its check: for six elements, differences between mean shifts were 0.32 V off, where 0.25 was allowed and predicting no change gives 0.44. That supports a large change's direction, and not its size. The other quantities are unchecked. No measured shift was compared for Ga. No measured shift was compared for Te.", "limits": "There is no silicon channel, gate metal or fixed charge, and the layer was put at the interface by hand. The potentials have no explicit long-range electrostatics. PET-MAD's energies favour large dipoles more than r²SCAN's do, so it probably exaggerates differences between layers. The slab's free faces can set its gap. The melt's height is fixed by an assumed volume for each oxide, which the added thickness mostly repeats.", "note": "This is one small glass. Its step scatters from glass to glass by 0.6 to 1.2 V, depending on the layer, so only the mean of many is a prediction. A state's shares are as the DFT code divides it among the atoms, and another division would give other shares.", "zero_of_the_shifts": "The blank only adds HfO₂ to HfO₂, which should shift nothing, yet its vacuum step lies 0.26 ± 0.05 V from that of the stack with no layer, for an unknown cause. So the zero of these shifts is unsure by about that much, and those from the blank were mostly more negative than the measured ones. This layer's mean shift is negative from the blank and positive from the stack with no layer, so the calculation doesn't show which way it moves a threshold.", "threshold_shift_of_all_cells_V": {"mean": -0.071, "standard_error": 0.067, "cells": 128, "mean_from_the_stack_with_no_layer": 0.193}, "r2SCAN": {"vacuum_step_hafnia_less_silica_eV": -0.816, "slab_gap_eV": 3.707, "highest_filled_state_shares": {"Si": 0.01, "O": 0.95, "Hf": 0.03, "Ga": 0.01, "Te": 0.0}, "lowest_empty_state_shares": {"Si": 0.01, "O": 0.43, "Hf": 0.03, "Ga": 0.05, "Te": 0.49}, "threshold_shift_V": -1.206, "largest_force_left_eV_per_angstrom": 0.081, "dopants": {"Ga": {"effective_coordination_number": 4.11, "oxygen_bond_angstrom": 1.861, "share_of_its_oxygens_on_Si": 0.61, "share_of_its_oxygens_on_Hf": 0.3}, "Te": {"effective_coordination_number": 2.99, "oxygen_bond_angstrom": 1.871, "share_of_its_oxygens_on_Si": 0.5, "share_of_its_oxygens_on_Hf": 0.0}}, "Si_O_Si_bridges": 38, "oxygens_on_one_Si": 20, "O_O_bonds": 0}, "structure_from_the_learned_potentials": {"cell_angstrom": [10.5, 10.5, 29.0], "elements": "Si O Si O Si O Si Si O O O Si O Si O O O Si O O O O Si O Si O O O O Si O O O O O O Si Si Si Si Si O O O O O Si O O O O O O O O O Si O O O Si Si O O O Si O Si O O Si Si O O Hf Hf O O Hf O Hf O O O O Hf Hf O Hf O Hf O O Hf O O O O O Hf O Hf O O O O Hf O O O O Hf O O Hf O O Hf Hf O O Hf O Hf Hf O Hf O O O Hf O O O Hf O O O O O O Hf Hf O Ga O O Te Ga O O O O Te O O O O O Ga Ga Ga Ga O O", "tags": "010100001111110111111101100110010010111010000111100000100001010011010010121221122121122112221112211121211111221211112211122212121221221222121222111111111111111111111", "positions_angstrom": [[3.743, 9.258, 7.262], [6.59, 3.472, 10.486], [0.996, 9.025, 6.42], [4.742, 1.668, 10.988], [5.669, 6.847, 7.428], [3.729, 0.395, 7.476], [1.188, 6.043, 6.101], [9.689, 3.949, 5.87], [7.486, 7.084, 14.168], [1.709, 8.104, 12.672], [0.028, 3.09, 12.002], [8.609, 0.241, 8.834], [1.178, 7.498, 10.134], [4.393, 5.462, 11.777], [6.398, 7.084, 8.853], [0.72, 4.407, 16.632], [4.816, 10.319, 15.504], [7.068, 4.577, 11.64], [0.191, 4.461, 9.843], [8.32, 9.097, 8.387], [1.829, 6.462, 15.132], [4.207, 5.35, 13.368], [3.985, 4.706, 6.222], [8.734, 0.066, 10.455], [0.216, 2.046, 13.232], [5.349, 4.508, 5.297], [6.988, 3.467, 7.13], [8.652, 4.939, 11.424], [9.194, 1.824, 13.893], [10.188, 5.199, 8.535], [9.614, 4.097, 7.497], [1.76, 4.764, 19.964], [8.946, 6.193, 8.82], [3.477, 3.138, 6.461], [3.405, 4.925, 16.32], [4.702, 2.614, 8.543], [1.913, 5.533, 16.428], [8.483, 8.31, 14.12], [5.057, 3.024, 10.119], [4.295, 1.884, 7.158], [10.241, 4.553, 11.394], [2.595, 9.152, 6.113], [4.532, 5.652, 7.473], [8.241, 4.316, 5.164], [0.747, 9.041, 8.031], [4.098, 4.124, 10.829], [1.71, 6.908, 11.579], [8.16, 7.937, 10.66], [0.711, 5.703, 12.026], [8.18, 1.117, 6.126], [0.695, 7.567, 5.754], [9.844, 1.242, 8.136], [0.072, 10.287, 5.932], [0.232, 5.026, 5.284], [1.869, 10.013, 10.353], [2.716, 5.594, 5.697], [6.854, 4.629, 5.979], [5.634, 1.477, 6.346], [7.288, 1.22, 8.537], [6.287, 9.788, 11.112], [9.772, 1.103, 6.484], [7.849, 9.416, 11.219], [5.046, 8.304, 6.925], [3.22, 8.6, 8.655], [5.973, 5.808, 11.438], [8.004, 7.54, 9.084], [6.85, 6.189, 6.489], [1.715, 8.786, 9.317], [0.929, 5.877, 7.712], [10.278, 2.436, 5.686], [3.763, 9.13, 15.997], [7.044, 1.832, 7.041], [4.26, 4.794, 20.231], [3.028, 3.003, 21.823], [3.212, 3.079, 19.62], [1.78, 6.495, 23.409], [5.883, 4.749, 23.833], [6.915, 4.123, 13.174], [2.997, 9.835, 19.617], [0.633, 4.746, 23.836], [1.78, 2.997, 23.409], [6.752, 9.746, 17.86], [8.278, 2.996, 21.824], [9.356, 8.252, 20.18], [9.236, 9.928, 18.281], [9.692, 8.245, 22.305], [7.03, 2.998, 23.41], [6.936, 4.536, 19.224], [5.457, 4.921, 17.769], [0.635, 8.246, 23.83], [4.442, 8.249, 22.305], [5.557, 9.999, 22.02], [4.512, 3.216, 18.135], [9.861, 3.069, 15.775], [7.079, 1.447, 15.895], [0.635, 1.248, 23.832], [8.277, 6.5, 21.823], [9.548, 1.292, 20.17], [2.405, 9.326, 15.193], [5.59, 8.162, 18.367], [3.076, 4.751, 23.781], [8.065, 6.47, 19.633], [0.306, 6.494, 22.02], [3.803, 9.303, 17.68], [4.288, 8.294, 20.106], [1.76, 8.094, 19.798], [7.862, 9.966, 19.774], [6.863, 6.678, 17.965], [0.308, 2.998, 22.019], [3.026, 9.997, 21.822], [6.215, 1.044, 13.451], [9.692, 4.745, 22.306], [9.377, 3.14, 18.14], [8.646, 4.449, 15.393], [0.019, 1.236, 18.422], [10.009, 8.014, 13.981], [8.327, 1.251, 23.781], [1.779, 9.996, 23.406], [0.181, 8.279, 18.48], [1.312, 10.258, 18.651], [4.336, 6.488, 18.256], [9.693, 1.248, 22.306], [5.884, 1.247, 23.835], [7.028, 6.498, 23.408], [8.033, 2.956, 19.75], [3.077, 8.248, 23.78], [2.936, 6.418, 19.708], [3.076, 1.249, 23.774], [6.841, 8.215, 19.98], [8.324, 4.749, 23.778], [4.442, 4.749, 22.306], [9.355, 4.699, 20.234], [8.328, 8.248, 23.781], [8.276, 9.999, 21.824], [0.252, 4.681, 18.679], [5.556, 2.998, 22.021], [3.027, 6.498, 21.823], [5.885, 8.25, 23.832], [3.803, 1.161, 20.092], [0.304, 9.996, 22.02], [9.657, 6.423, 18.418], [4.444, 1.248, 22.304], [7.03, 9.998, 23.41], [5.556, 6.5, 22.018], [7.292, 5.278, 14.567], [0.835, 0.641, 12.832], [0.206, 8.407, 16.601], [4.511, 10.328, 10.678], [7.918, 0.571, 13.954], [1.673, 6.27, 17.907], [1.453, 2.624, 18.661], [3.774, 10.07, 12.359], [4.543, 7.724, 15.748], [5.374, 1.548, 15.054], [9.636, 1.166, 16.565], [3.261, 6.506, 11.256], [7.009, 1.292, 19.682], [8.188, 9.452, 12.811], [5.868, 5.151, 15.768], [8.108, 10.468, 16.789], [4.273, 6.003, 15.049], [1.899, 9.858, 12.227], [1.013, 8.108, 14.996], [0.881, 2.797, 14.493], [8.108, 9.582, 15.154]]}, "structure_after_r2SCAN": {"cell_angstrom": [10.5, 10.5, 29.0], "elements": "Si O Si O Si O Si Si O O O Si O Si O O O Si O O O O Si O Si O O O O Si O O O O O O Si Si Si Si Si O O O O O Si O O O O O O O O O Si O O O Si Si O O O Si O Si O O Si Si O O Hf Hf O O Hf O Hf O O O O Hf Hf O Hf O Hf O O Hf O O O O O Hf O Hf O O O O Hf O O O O Hf O O Hf O O Hf Hf O O Hf O Hf Hf O Hf O O O Hf O O O Hf O O O O O O Hf Hf O Ga O O Te Ga O O O O Te O O O O O Ga Ga Ga Ga O O", "tags": "010100001111110111111101100110010010111010000111100000100001010011010010121221122121122112221112211121211111221211112211122212121221221222121222111111111111111111111", "positions_angstrom": [[3.743, 9.258, 7.262], [6.615, 3.55, 10.402], [0.996, 9.025, 6.42], [4.941, 1.643, 10.982], [5.669, 6.847, 7.428], [3.729, 0.395, 7.476], [1.188, 6.043, 6.101], [9.689, 3.949, 5.87], [7.541, 6.866, 14.15], [1.725, 8.103, 12.651], [-0.108, 3.103, 12.046], [8.601, 0.233, 8.845], [1.188, 7.474, 10.122], [4.361, 5.398, 11.799], [6.398, 7.084, 8.853], [0.654, 4.132, 16.651], [4.834, 10.046, 15.611], [7.06, 4.602, 11.618], [0.171, 4.462, 9.854], [8.32, 9.095, 8.375], [1.815, 6.224, 15.183], [4.149, 5.225, 13.376], [3.985, 4.706, 6.222], [8.68, 0.041, 10.468], [0.103, 1.988, 13.214], [5.349, 4.508, 5.297], [6.988, 3.467, 7.13], [8.63, 5.014, 11.405], [9.112, 1.662, 13.907], [10.188, 5.199, 8.535], [9.614, 4.097, 7.497], [1.754, 4.386, 19.997], [8.946, 6.193, 8.82], [3.477, 3.138, 6.461], [3.346, 4.604, 16.309], [4.702, 2.614, 8.543], [1.866, 5.234, 16.445], [8.514, 8.116, 14.115], [5.1, 3.021, 10.105], [4.295, 1.884, 7.158], [10.198, 4.568, 11.407], [2.595, 9.152, 6.113], [4.532, 5.652, 7.473], [8.241, 4.316, 5.164], [0.747, 9.041, 8.031], [4.098, 4.067, 10.834], [1.704, 6.892, 11.582], [8.157, 7.912, 10.647], [0.695, 5.697, 12.033], [8.18, 1.117, 6.126], [0.695, 7.567, 5.754], [9.844, 1.242, 8.136], [0.072, 10.287, 5.932], [0.232, 5.026, 5.284], [1.858, 10.004, 10.335], [2.716, 5.594, 5.697], [6.854, 4.629, 5.979], [5.634, 1.477, 6.346], [7.288, 1.22, 8.537], [6.263, 9.702, 11.219], [9.772, 1.103, 6.484], [7.84, 9.366, 11.25], [5.046, 8.304, 6.925], [3.22, 8.6, 8.655], [5.927, 5.802, 11.472], [8.006, 7.537, 9.074], [6.85, 6.189, 6.489], [1.715, 8.772, 9.315], [0.929, 5.877, 7.712], [10.278, 2.436, 5.686], [3.774, 8.858, 16.084], [7.044, 1.832, 7.041], [4.25, 4.402, 20.252], [2.993, 2.607, 21.856], [3.213, 2.695, 19.629], [1.745, 6.098, 23.442], [5.848, 4.353, 23.866], [6.927, 4.039, 13.112], [2.977, 9.457, 19.679], [0.598, 4.349, 23.869], [1.745, 2.601, 23.442], [6.761, 9.352, 17.889], [8.243, 2.6, 21.857], [9.332, 7.884, 20.209], [9.233, 9.576, 18.322], [9.656, 7.849, 22.338], [6.995, 2.601, 23.443], [6.933, 4.147, 19.228], [5.457, 4.568, 17.776], [0.6, 7.849, 23.863], [4.407, 7.853, 22.338], [5.522, 9.602, 22.053], [4.492, 2.859, 18.118], [9.771, 2.79, 15.836], [7.096, 1.157, 16.044], [0.6, 0.851, 23.865], [8.242, 6.104, 21.856], [9.547, 0.933, 20.19], [2.397, 9.091, 15.322], [5.577, 7.788, 18.397], [3.041, 4.354, 23.814], [8.042, 6.074, 19.66], [0.271, 6.097, 22.053], [3.812, 8.984, 17.76], [4.267, 7.903, 20.144], [1.748, 7.714, 19.851], [7.851, 9.575, 19.808], [6.853, 6.301, 17.988], [0.273, 2.601, 22.052], [2.991, 9.6, 21.855], [6.164, 0.88, 13.631], [9.658, 4.349, 22.339], [9.367, 2.779, 18.15], [8.524, 4.152, 15.485], [0.023, 0.876, 18.434], [10.05, 7.858, 13.992], [8.292, 0.854, 23.814], [1.744, 9.599, 23.44], [0.174, 7.91, 18.546], [1.296, 9.893, 18.73], [4.328, 6.111, 18.282], [9.658, 0.852, 22.339], [5.849, 0.851, 23.868], [6.993, 6.102, 23.441], [8.029, 2.566, 19.777], [3.042, 7.851, 23.813], [2.93, 6.04, 19.742], [3.041, 0.853, 23.808], [6.82, 7.823, 20.014], [8.289, 4.352, 23.811], [4.407, 4.352, 22.339], [9.344, 4.307, 20.263], [8.292, 7.852, 23.814], [8.241, 9.603, 21.857], [0.25, 4.313, 18.719], [5.521, 2.602, 22.054], [2.992, 6.102, 21.856], [5.85, 7.854, 23.865], [3.784, 0.789, 20.131], [0.269, 9.6, 22.053], [9.642, 6.054, 18.468], [4.409, 0.851, 22.337], [6.995, 9.602, 23.444], [5.521, 6.103, 22.051], [7.271, 5.075, 14.593], [0.762, 0.626, 12.742], [0.159, 8.069, 16.664], [4.548, 10.338, 10.729], [7.879, 0.37, 14.043], [1.667, 5.925, 17.952], [1.45, 2.274, 18.656], [3.73, 10.172, 12.372], [4.545, 7.451, 15.823], [5.369, 1.298, 15.272], [9.66, 0.821, 16.567], [3.242, 6.453, 11.274], [7.006, 0.906, 19.7], [8.222, 9.315, 12.831], [5.826, 4.881, 15.769], [8.125, 10.121, 16.848], [4.222, 5.742, 15.1], [1.872, 9.857, 12.202], [1.009, 7.883, 15.076], [0.765, 2.682, 14.501], [8.089, 9.339, 15.172]]}, "run_times": ["melt and quench of 2 cells with the learned potential PET-MAD, 64 runs (165 atoms): 2,039 to 6,008 s each on 4 vCPUs (AMD EPYC, Intel Xeon).", "r²SCAN relaxation, 128 runs (165 atoms): 120 to 684 s each on 16 vCPUs (AMD EPYC, Intel Xeon).", "HSE06 single point, 4 runs (165 atoms): 611 to 783 s each on 16 vCPUs (AMD EPYC)."]}